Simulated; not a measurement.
{"formula": "La4GaSeS2", "space_group": "P2/m", "property": "optical response and colour of a metal", "method": {"name": "r²SCAN+rVV10", "program": "dft", "known_error": "In our tests on 21 metals, its reflectance near 633 nm missed the measured one by 4 percentage points in the median, but by 19 to 28 in copper, TiN and AuAl₂, and in an earlier test by 38 in VN."}, "notes": ["The spectrum is that of independent particles, without local fields or spin–orbit coupling. The free electrons' damping isn't calculated, but taken as 0.1 eV. The transitions between bands are smeared by 0.1 eV, and their lifetimes, which would smooth peaks and dips, are left out.", "A reflectance is a flat surface's at normal incidence, and the colour is that of its mirror reflection in daylight. They and ε are means over polarisations. The film is free-standing and has that mean ε, and the sunlight is AM1.5G. The sphere is far smaller than the wavelength, and a value for a range is a mean over photon energy.", "r²SCAN+rVV10 misplaces the f levels of La, so the transitions from or to them are unreliable.", "The lowest plasmon is taken as the first energy at which ε₁ rises through zero with an ε₂ under 2, or under 5 if that zero is sharp. The strongest peak of energy loss can lie far higher. Over 8 eV ε₁ often grazes zero, so the plasmon can be many eV wide, and another zero could have counted. Its energy hasn't been tested against measurement."], "values": {"unscreened_plasma_energy_of_free_electrons_eV": 2.84, "least_unscreened_plasma_energy_over_polarisations_eV": 2.61, "polarisation_of_plasmon_and_onset": "in the direction in which the crystal conducts best", "lowest_plasmon_eV": 11.52, "interband_onset_eV": null, "reflectance_percent": {"450 nm": 26, "550 nm": 30, "633 nm": 41, "650 nm": 44}, "permittivity_at_633_nm": {"ε1": -1.6, "ε2": 6.3}, "interband_ε2": {"0.5 eV": 28, "0.75 eV": 26, "1 eV": 22, "1.25 eV": 17, "1.5 eV": 12, "2 eV": 5.9, "3 eV": 4.2, "5 eV": 6.2}, "plasmonic_quality_−ε1/ε2_at_633_nm": 0.25, "colour_CIELAB": {"L*": 63, "a*": 7, "b*": 9, "C*": 12}, "sunlight_absorbed_by_an_opaque_piece_percent": 55, "daylight_through_a_10_nm_film_percent": 58, "width_of_hyperbolic_range_eV": 0.0, "absorption_of_a_small_sphere_in_water_um2_per_um3": {"400 to 700 nm": 28, "700 to 1350 nm": 10}, "mean_interband_ε2_from_800_to_2500_nm": 21}, "structure": {"cell": {"a": 7.41, "b": 4.194, "c": 7.467, "beta": 108.82}, "sites": [["La", "2m", 0.258, 0, 0.7569], ["La", "2n", 0.2591, 0.5, 0.2537], ["Ga", "1a", 0, 0, 0], ["Se", "1f", 0, 0.5, 0.5], ["S", "1e", 0.5, 0.5, 0], ["S", "1g", 0.5, 0, 0.5]], "relaxed_in": "r²SCAN+rVV10", "starting_structure": "a calculated one from the Alexandria database"}, "ground_state": {"method": "r²SCAN+rVV10", "program": "dft", "energy_above_hull_meV_per_atom": 47, "magnetic_order": "none"}, "notes_on_the_results": {"notes": ["The free electrons' plasma energy is 2.84 eV (3.2 at 36° from c, 2.7 at 54° from a and 2.6 along b). The plasmon is given for light polarised in the direction in which the crystal conducts best. That polarisation's ε₁ first rises through zero at 0.74 eV, but with an ε₂ of 24 that is too damped to count as a plasmon. The lowest zero that is sharp, or has little loss, is the plasmon at 11.52 eV.", "Up to 8 eV, the mean ε₂ of the transitions between bands has a local peak of 7.6 at 5.5 eV. For light polarised in the direction in which the crystal conducts best, the ε₂ of the transitions between bands is already over 1 at 0.3 eV, the lowest energy that is looked at, so no onset is given. A clear window, in which it stays under 1 just above the plasmon, is looked for only where the plasmon lies under 5 eV.", "At 633 nm, depending on the polarisation, the reflectance runs from 38 to 45%, a contrast of 7 points.", "Between 0.5 and 5 eV, a small sphere of it in water absorbs with its most prominent peak at 2.01 eV, where its cross-section for each volume is 31 μm² per μm³ and ε is −1.9 + 6.0i for the polarisation that absorbs most. The sphere's plasmon needs ε₁ near −3.5 and a small ε₂.", "From 7.16 eV to 7.34 eV, ε₁ is negative for one polarisation and positive for another, and that is the widest of several such stretches. But to count as hyperbolic it has to be larger in size than ε₂ in both, and no such range is 0.05 eV wide. Within that stretch it comes nearest at 7.29 eV, where ε is −0.16 + 5.9i along b and 0.21 + 7.2i at 6° from c."]}, "run_times": {"this_property": ["r²SCAN+rVV10 single point with independent-particle optics (8 atoms, 294 k-points, 147-point k-mesh for the optics, 153 bands, k·p interpolation between the k-points): 58 s on 16 vCPUs (AMD EPYC)."]}}